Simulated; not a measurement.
{"molecule": "HfCl3(OSiMe3)", "what": "How trichloro(trimethylsiloxo)hafnium ionises, takes up an electron and breaks into ions, in the gas", "formula": "C3H9Cl3HfOSi", "ligands": {"OSiMe3": "trimethylsiloxo"}, "about": "Each species is calculated as one molecule in vacuum, in its lowest form found. Molecules are chosen to fill series, and some have never been made.", "series": ["The ions of MCl3(OSiMe3), in the gas", "The ions of HfCl3X, in the gas", "Ions by the loss of Cl from MCl3(OSiMe3), in the gas", "Ions by the loss of Cl from HfCl3X, in the gas", "Ions by the loss of OSiMe3 from MCl3(OSiMe3), in the gas", "Ions by the loss of X from HfCl3X, in the gas"], "method": {"program": "PySCF 2.15.1, with density fitting. Our own code converges most of its orbitals, by direct minimisation, moves the atoms, and does some of its sums in a faster order.", "structures": "Relaxed in ωB97X-D3(BJ) and def2-TZVP (def2-SVP on C and H past 12 atoms), with core potentials beyond Kr, and with diffuse s and p functions for an anion. Differences of its forces gave the harmonic vibrations. Hirshfeld's charges and spins rest on spherical, spin-restricted Hartree–Fock atoms in their ground configurations, with fractional fillings.", "search": "A neutral's shapes, conformers and spins were searched with the learned potential OrbMol-v2, and then with DFT. Each ion was relaxed in its likely spins, first in def2-SVP, from the neutral's structure, from forms that the potential proposed and, with up to 8 atoms, from stretched and bent ones. It's the lowest form that any start reached, even if its bonds changed. Other isomers weren't searched for, and may lie lower.", "energies": "Differences of single points on those structures, with all electrons and scalar relativity (X2C), in x2c-TZVPPall with diffuse s, p and d functions (on H, x2c-TZVPall with a diffuse s). Each electronic state is the lowest found in ωB97X-D3(BJ), and the other methods start from it. Open shells are unrestricted, and so is a singlet where that was found to lower it. The main method is ωB97M-V, whose VV10 term is added after convergence, and B2GP-PLYP is a double hybrid. Each species has the spin that is lowest in ωB97M-V, unless all three other functionals put another lower. PBE0, and r²SCAN more so, tend to spread a hole or an extra electron too widely, which makes such ions too stable. An anion counts only if it holds its electron, in ωB97M-V and at its own structure, since the energy of one that doesn't depends on the basis.", "shared_terms": "Every method's value includes the same spin–orbit shift, from two-component X2C with Boettger's screening, in a split-valence basis, with 30% exact and 70% non-collinear Slater exchange, whose spin part is scaled where a transition metal's spin would otherwise change. In tests that scaling itself lowered a state by up to 0.14 eV (2% of an ionisation energy), and which states had it isn't recorded. The shift can also miss much of a degenerate level's lowering, which matters most in small radicals of heavy metals. Adiabatic values and thresholds are for 0 K, with the same unscaled zero-point energies. Vertical ones have none. An affinity is positive where the anion lies below the neutral.", "neutrals_whose_search_was_refined_in_PBE0-D3(BJ)_in_dft": ["HfCl3(OSiMe3)", "HfCl3", "OSiMe3"]}, "checks_against_measurements": ["On 24 measured vertical ionisation energies of transition metals' compounds (d⁰ and d¹⁰ halides and oxides, metallocenes and two carbonyls), ωB97M-V is off by a mean of 0.22 eV (2.3%), which passes the limit of 5% that was set beforehand, as do its trends. It had no case like this one, so this counts as unchecked.", "On 23 measured adiabatic ionisation energies of transition metals' compounds (small oxides, carbonyls, Cp compounds and three monofluorides), ωB97M-V is off by a mean of 0.22 eV (2.9%), which passes the limit of 5% that was set beforehand, as do its trends. It had no case like this one, so this counts as unchecked.", "On 36 measured adiabatic electron affinities of transition metals' compounds (mostly oxides and carbonyls, with only two halides), ωB97M-V is off by a mean of 0.20 eV (9.8%), which passes the limit of 12% that was set beforehand, as do its trends. It had no case like this one, so this counts as unchecked.", "On 14 measured vertical detachment energies (two thirds of them of metal halides' closed-shell anions), ωB97M-V is off by a mean of 0.13 eV (2.7%), but that is too few to judge. It gave no value for 1 more. Its mean signed error is -2.0%, and its largest is 0.22 eV. Its differences between related molecules are 17% off, and 5 of the 5 that are clearly not zero have the right sign. The other methods' mean errors are PBE0-D3(BJ) 11.1% on 14, r²SCAN-D4 15.0% on 14, B2GP-PLYP-D3(BJ) 5.4% on 14, CCSD(T) 1.2% on 14.", "On 16 measured thresholds of dissociative ionisation (of halomethanes, three hydrides and three carbonyls), ωB97M-V is off by a mean of 0.25 eV (2.1%), which passes the limit of 3% that was set beforehand, as do its trends. It had no case like this one, so this counts as unchecked.", "Vertical affinities and the other thresholds have no check of their own."], "check_of_the_search": "120 of these molecules, of up to 25 atoms, were drawn at random and calculated again from other starts, with twice the search. Of 63 main-group ones, 59 kept their ionisation energies and adiabatic affinity within 0.05 eV (about 0.5% of an ionisation energy), and in 1 a value changed by over 0.2 eV or only one search found the ion. Of 57 with a transition metal, 54 kept their ionisation energies and adiabatic affinity within 0.05 eV (about 0.5% of an ionisation energy), and in none a value changed by over 0.2 eV or only one search found the ion.", "check_in_a_second_code": "Psi4 1.11 repeated ωB97M-V's single points for 56 small molecules drawn at random, from its own first guess and with no search for the electronic state. Of 99 adiabatic ionisation energies and affinities, 88 agree within 0.02 eV (about 0.2% of an ionisation energy, or 1% of an affinity), and 9 differ by over 0.1 eV. In 8 of those Psi4's total energies are the higher, as they would be if it stopped in a higher state. The median difference is 0.3 meV. ", "ionisation": {"vertical_ionisation_energy": {"eV": {"ωB97M-V": 10.66, "PBE0-D3(BJ)": 10.23, "r²SCAN-D4": 9.87, "B2GP-PLYP-D3(BJ)": 10.66}, "agreement": "They agree on its sign, and span 0.79 eV (7% of ωB97M-V's).", "of_which_eV": {"spin–orbit": -0.01}}, "adiabatic_ionisation_energy": {"eV": {"ωB97M-V": 9.59, "PBE0-D3(BJ)": 9.44, "r²SCAN-D4": 9.32, "B2GP-PLYP-D3(BJ)": 9.56}, "agreement": "They agree on its sign, and span 0.27 eV (3% of ωB97M-V's).", "of_which_eV": {"zero-point": -0.07, "spin–orbit": 0.0}}, "the_ion's_relaxation_from_the_neutral's_structure_in_ωB97M-V_eV": -1.02, "the_orbital_that_is_emptied_in_ωB97M-V": {"percent_on": {"C 2p": 54, "O 2p": 19, "Si 3p": 9, "H 1s": 6, "Cl 3p": 4}, "rms_radius_Å": 2.1, "without_that_electron_it_is_a": "doublet"}}, "attachment": {"adiabatic_electron_affinity": {"eV": {"ωB97M-V": 0.72, "PBE0-D3(BJ)": 0.66, "r²SCAN-D4": 0.69, "B2GP-PLYP-D3(BJ)": 0.63}, "agreement": "They agree on its sign, and span 0.09 eV (12% of ωB97M-V's).", "of_which_eV": {"zero-point": 0.03, "spin–orbit": -0.03}}, "anion's_vertical_detachment_energy": {"eV": {"ωB97M-V": 2.18, "PBE0-D3(BJ)": 2.16, "r²SCAN-D4": 2.2, "B2GP-PLYP-D3(BJ)": 2.09}, "agreement": "They agree on its sign, and span 0.11 eV (5% of ωB97M-V's).", "of_which_eV": {"spin–orbit": 0.01}}, "the_extra_electron's_orbital_in_the_relaxed_anion_in_ωB97M-V": {"percent_on": {"Hf 5d": 59, "Hf 6s": 24, "Cl 3p": 7, "beyond the free atoms' filled and partly filled shells": 8}, "rms_radius_Å": 1.8, "without_that_electron_it_is_a": "singlet"}, "notes": ["At the neutral's structure, HfCl3(OSiMe3)⁻ isn't bound in these calculations, so no vertical affinity is given.", "With its dipole of 3.2 D in ωB97M-V, the neutral may hold an electron very weakly at its own structure, farther out than these bases reach."]}, "breaking": {"a_threshold_is": "The least energy that an electron has to bring, for two parts at rest in their lowest forms. An ion can appear later than that, since no barrier or rate of breaking is calculated, and attachment happens only at the molecule's resonances, which aren't calculated either. A negative threshold means that the step gives out energy. To break a bond into neutrals or an ion pair, an electron usually has to excite the molecule first, which can take several eV more than the energy given. Only the breaks that are listed were calculated, and another, such as one within a ligand or the loss of H2 or HX, may need less.", "breaks": [{"parts": [{"species": "HfCl2(OSiMe3)", "name": "dichloro(trimethylsiloxo)hafnium", "spins": {"HfCl2(OSiMe3)": "doublet", "HfCl2(OSiMe3)⁺": "singlet", "HfCl2(OSiMe3)⁻": "singlet"}, "in_ωB97M-V_eV": {"adiabatic ionisation energy, to HfCl2(OSiMe3)⁺ (rearranged)": 6.46, "adiabatic electron affinity": 1.07}, "notes": ["HfCl2(OSiMe3)⁺ has 1 new Hf–Si contact at a bonding distance (2.76 Å) and 1 new Hf–C contact at a bonding distance (2.32 Å).", "In the search's def2-SVP, the lowest form with the neutral's bonds is a singlet 0.6 eV higher, which may not be a minimum."]}, {"species": "Cl", "name": "chlorine atom", "spins": {"Cl": "doublet", "Cl⁺": "triplet", "Cl⁻": "singlet"}, "in_ωB97M-V_eV": {"adiabatic ionisation energy": 12.99, "adiabatic electron affinity": 3.59}}], "thresholds": [{"bond dissociation energy at 0 K": "HfCl3(OSiMe3) → HfCl2(OSiMe3) + Cl", "eV": {"ωB97M-V": 5.33, "PBE0-D3(BJ)": 5.27, "r²SCAN-D4": 5.31, "B2GP-PLYP-D3(BJ)": 5.35}, "agreement": "They agree on its sign, and span 0.08 eV (2% of ωB97M-V's).", "of_which_eV": {"zero-point": -0.04, "spin–orbit": -0.02}}, {"dissociative ionisation": "e⁻ + HfCl3(OSiMe3) → HfCl2(OSiMe3)⁺ (rearranged) + Cl + 2 e⁻", "eV": {"ωB97M-V": 11.79, "PBE0-D3(BJ)": 11.7, "r²SCAN-D4": 11.78, "B2GP-PLYP-D3(BJ)": 11.78}, "agreement": "They agree on its sign, and span 0.09 eV (1% of ωB97M-V's).", "of_which_eV": {"zero-point": -0.03, "spin–orbit": -0.05}, "dissociation_energy_of_HfCl3(OSiMe3)⁺_into_these_in_ωB97M-V_eV": 2.21}, {"dissociative ionisation": "e⁻ + HfCl3(OSiMe3) → HfCl2(OSiMe3) + Cl⁺ + 2 e⁻", "eV": {"ωB97M-V": 18.32, "PBE0-D3(BJ)": 18.24, "r²SCAN-D4": 18.34, "B2GP-PLYP-D3(BJ)": 18.24}, "agreement": "They agree on its sign, and span 0.10 eV (1% of ωB97M-V's).", "of_which_eV": {"zero-point": -0.04, "spin–orbit": 0.01}, "dissociation_energy_of_HfCl3(OSiMe3)⁺_into_these_in_ωB97M-V_eV": 8.73}, {"dissociative attachment": "e⁻ + HfCl3(OSiMe3) → HfCl2(OSiMe3)⁻ + Cl", "eV": {"ωB97M-V": 4.26, "PBE0-D3(BJ)": 4.35, "r²SCAN-D4": 4.46, "B2GP-PLYP-D3(BJ)": 4.29}, "agreement": "They agree on its sign, and span 0.20 eV (5% of ωB97M-V's).", "of_which_eV": {"zero-point": -0.07, "spin–orbit": -0.02}, "dissociation_energy_of_HfCl3(OSiMe3)⁻_into_these_in_ωB97M-V_eV": 4.98}, {"dissociative attachment": "e⁻ + HfCl3(OSiMe3) → HfCl2(OSiMe3) + Cl⁻", "eV": {"ωB97M-V": 1.74, "PBE0-D3(BJ)": 1.75, "r²SCAN-D4": 1.74, "B2GP-PLYP-D3(BJ)": 1.84}, "agreement": "They agree on its sign, and span 0.10 eV (6% of ωB97M-V's).", "of_which_eV": {"zero-point": -0.04, "spin–orbit": 0.02}, "dissociation_energy_of_HfCl3(OSiMe3)⁻_into_these_in_ωB97M-V_eV": 2.46}, {"ion pair": "e⁻ + HfCl3(OSiMe3) → HfCl2(OSiMe3)⁺ (rearranged) + Cl⁻ + e⁻", "eV": {"ωB97M-V": 8.2, "PBE0-D3(BJ)": 8.18, "r²SCAN-D4": 8.21, "B2GP-PLYP-D3(BJ)": 8.28}, "agreement": "They agree on its sign, and span 0.10 eV (1% of ωB97M-V's).", "of_which_eV": {"zero-point": -0.03, "spin–orbit": -0.01}}]}, {"parts": [{"species": "HfCl3", "name": "hafnium trichloride", "spins": {"HfCl3": "doublet", "HfCl3⁺": "singlet", "HfCl3⁻": "singlet"}, "in_ωB97M-V_eV": {"adiabatic ionisation energy": 7.78, "adiabatic electron affinity": 1.34}}, {"species": "OSiMe3", "name": "trimethylsiloxyl radical", "spins": {"OSiMe3": "doublet", "OSiMe3⁺": "singlet", "OSiMe3⁻": "singlet"}, "in_ωB97M-V_eV": {"adiabatic ionisation energy, to OSiMe3⁺ (rearranged)": 5.95, "adiabatic electron affinity": 2.89}, "notes": ["OSiMe3⁺ has 1 stretched or broken Si–C bond (2.78 Å) and 1 new C–O contact at a bonding distance (1.45 Å).", "In the search's def2-SVP, the lowest form with the neutral's bonds is a triplet 3.8 eV higher, which may not be a minimum."]}], "thresholds": [{"bond dissociation energy at 0 K": "HfCl3(OSiMe3) → HfCl3 + OSiMe3", "eV": {"ωB97M-V": 6.18, "PBE0-D3(BJ)": 6.04, "r²SCAN-D4": 6.02, "B2GP-PLYP-D3(BJ)": 6.36}, "agreement": "They agree on its sign, and span 0.34 eV (6% of ωB97M-V's).", "of_which_eV": {"zero-point": -0.08, "spin–orbit": 0.06}}, {"dissociative ionisation": "e⁻ + HfCl3(OSiMe3) → HfCl3⁺ + OSiMe3 + 2 e⁻", "eV": {"ωB97M-V": 13.96, "PBE0-D3(BJ)": 13.79, "r²SCAN-D4": 13.79, "B2GP-PLYP-D3(BJ)": 14.11}, "agreement": "They agree on its sign, and span 0.32 eV (2% of ωB97M-V's).", "of_which_eV": {"zero-point": -0.06, "spin–orbit": 0.04}, "dissociation_energy_of_HfCl3(OSiMe3)⁺_into_these_in_ωB97M-V_eV": 4.38}, {"dissociative ionisation": "e⁻ + HfCl3(OSiMe3) → HfCl3 + OSiMe3⁺ (rearranged) + 2 e⁻", "eV": {"ωB97M-V": 12.13, "PBE0-D3(BJ)": 12.07, "r²SCAN-D4": 12.16, "B2GP-PLYP-D3(BJ)": 12.26}, "agreement": "They agree on its sign, and span 0.19 eV (2% of ωB97M-V's).", "of_which_eV": {"zero-point": 0.02, "spin–orbit": 0.06}, "dissociation_energy_of_HfCl3(OSiMe3)⁺_into_these_in_ωB97M-V_eV": 2.55}, {"dissociative attachment": "e⁻ + HfCl3(OSiMe3) → HfCl3⁻ + OSiMe3", "eV": {"ωB97M-V": 4.85, "PBE0-D3(BJ)": 4.84, "r²SCAN-D4": 4.91, "B2GP-PLYP-D3(BJ)": 5.03}, "agreement": "They agree on its sign, and span 0.19 eV (4% of ωB97M-V's).", "of_which_eV": {"zero-point": -0.09, "spin–orbit": 0.04}, "dissociation_energy_of_HfCl3(OSiMe3)⁻_into_these_in_ωB97M-V_eV": 5.57}, {"dissociative attachment": "e⁻ + HfCl3(OSiMe3) → HfCl3 + OSiMe3⁻", "eV": {"ωB97M-V": 3.29, "PBE0-D3(BJ)": 3.3, "r²SCAN-D4": 3.25, "B2GP-PLYP-D3(BJ)": 3.4}, "agreement": "They agree on its sign, and span 0.15 eV (5% of ωB97M-V's).", "of_which_eV": {"zero-point": -0.1, "spin–orbit": 0.06}, "dissociation_energy_of_HfCl3(OSiMe3)⁻_into_these_in_ωB97M-V_eV": 4.01}, {"ion pair": "e⁻ + HfCl3(OSiMe3) → HfCl3⁻ + OSiMe3⁺ (rearranged) + e⁻", "eV": {"ωB97M-V": 10.8, "PBE0-D3(BJ)": 10.88, "r²SCAN-D4": 11.06, "B2GP-PLYP-D3(BJ)": 10.93}, "agreement": "They agree on its sign, and span 0.26 eV (2% of ωB97M-V's).", "of_which_eV": {"zero-point": 0.01, "spin–orbit": 0.04}}]}], "notes": ["In ωB97M-V the lowest dissociative ionisation here is e⁻ + HfCl3(OSiMe3) → HfCl2(OSiMe3)⁺ (rearranged) + Cl + 2 e⁻, at 11.79 eV. It's the lowest in the other methods too.", "Of the thresholds given, the lowest whose ion keeps its own bonds is e⁻ + HfCl3(OSiMe3) → HfCl3⁺ + OSiMe3 + 2 e⁻, at 13.96 eV.", "In ωB97M-V the lowest dissociative attachment here is e⁻ + HfCl3(OSiMe3) → HfCl2(OSiMe3) + Cl⁻, at 1.74 eV. It's the lowest in the other methods too."]}, "structures": [{"species": "HfCl3(OSiMe3)", "spin": "singlet", "in_ωB97X-D3(BJ)": {"parts": [{"part": "Hf", "count": 1, "Hirshfeld_charge_e": 0.72}, {"part": "Cl", "count": 3, "distances_Å": {"Hf–Cl": 2.339}, "Hirshfeld_charge_e": -0.2}, {"part": "OSiMe3", "count": 1, "distances_Å": {"Hf–O": 1.882}, "Hirshfeld_charge_e": -0.13}], "angles_degrees": {"Cl–Hf–Cl": [110, 111], "Cl–Hf–O": [108]}, "zero_point_energy_eV": 3.249, "atoms_Å": "Hf 0.000 0.000 0.000; Cl -0.691 -2.130 0.675; Cl -1.258 1.652 1.076; Cl 2.280 0.297 0.430; C -0.256 2.067 -3.961; Si -0.554 0.289 -3.498; C -2.320 -0.212 -3.806; C 0.641 -0.851 -4.356; O -0.278 0.153 -1.855; H -0.933 2.737 -3.409; H -0.426 2.225 -5.038; H 0.780 2.365 -3.735; H -3.016 0.442 -3.257; H -2.565 -0.145 -4.878; H -2.497 -1.250 -3.482; H 0.484 -1.896 -4.043; H 1.682 -0.578 -4.127; H 0.511 -0.803 -5.450"}}, {"species": "HfCl3(OSiMe3)⁺", "spin": "doublet", "⟨S²⟩_in_ωB97M-V": 0.75, "starts_relaxed": {"by the learned potential": 24, "by DFT": 3}, "in_ωB97X-D3(BJ)": {"parts": [{"part": "Hf", "count": 1, "Hirshfeld_charge_e": 0.77, "Hirshfeld_spin": 0.0}, {"part": "Cl", "count": 1, "distances_Å": {"Hf–Cl": 2.317}, "Hirshfeld_charge_e": -0.15, "Hirshfeld_spin": 0.0}, {"part": "Cl", "count": 2, "distances_Å": {"Hf–Cl": 2.305}, "Hirshfeld_charge_e": -0.13, "Hirshfeld_spin": 0.0}, {"part": "OSiMe3", "count": 1, "distances_Å": {"Hf–O": 1.97}, "Hirshfeld_charge_e": 0.64, "Hirshfeld_spin": 0.99}], "angles_degrees": {"Cl–Hf–Cl": [112, 113], "Cl–Hf–O": [102, 108]}, "zero_point_energy_eV": 3.178, "atoms_Å": "Hf 0.000 0.000 0.000; Cl -0.698 2.122 0.616; Cl 2.214 -0.042 -0.639; Cl -0.527 -1.584 1.588; C -2.672 1.829 -2.701; Si -2.244 -0.345 -2.707; C -3.881 -0.990 -2.187; C -1.667 -0.553 -4.434; O -1.107 -0.354 -1.590; H -2.917 1.948 -1.639; H -3.496 1.837 -3.425; H -1.696 2.200 -3.036; H -4.185 -0.607 -1.202; H -4.661 -0.766 -2.930; H -3.788 -2.089 -2.110; H -1.424 -1.624 -4.567; H -0.756 0.027 -4.638; H -2.449 -0.290 -5.161"}}, {"species": "HfCl3(OSiMe3)⁻", "spin": "doublet", "⟨S²⟩_in_ωB97M-V": 0.75, "starts_relaxed": {"by the learned potential": 24, "by DFT": 3}, "in_ωB97X-D3(BJ)": {"parts": [{"part": "Hf", "count": 1, "Hirshfeld_charge_e": 0.43, "Hirshfeld_spin": 0.85}, {"part": "Cl", "count": 1, "distances_Å": {"Hf–Cl": 2.429}, "Hirshfeld_charge_e": -0.34, "Hirshfeld_spin": 0.04}, {"part": "Cl", "count": 1, "distances_Å": {"Hf–Cl": 2.447}, "Hirshfeld_charge_e": -0.32, "Hirshfeld_spin": 0.04}, {"part": "Cl", "count": 1, "distances_Å": {"Hf–Cl": 2.446}, "Hirshfeld_charge_e": -0.36, "Hirshfeld_spin": 0.04}, {"part": "OSiMe3", "count": 1, "distances_Å": {"Hf–O": 1.971}, "Hirshfeld_charge_e": -0.4, "Hirshfeld_spin": 0.04}], "angles_degrees": {"Cl–Hf–Cl": [94, 96, 149], "Cl–Hf–O": [93, 97, 143]}, "zero_point_energy_eV": 3.221, "atoms_Å": "Hf 0.000 0.000 0.000; Cl -1.880 -0.442 1.474; Cl 1.644 1.590 -0.871; Cl 1.654 -1.232 1.314; C -1.136 2.164 -3.543; Si -1.009 0.314 -3.280; C -2.487 -0.516 -4.091; C 0.559 -0.317 -4.091; O -1.010 -0.035 -1.692; H -2.065 2.557 -3.098; H -1.131 2.422 -4.616; H -0.286 2.666 -3.055; H -3.426 -0.169 -3.629; H -2.531 -0.295 -5.171; H -2.435 -1.610 -3.965; H 0.659 -1.406 -3.952; H 1.437 0.166 -3.632; H 0.568 -0.105 -5.173"}}], "run_times": ["ωB97X-D3(BJ) relaxations of a neutral species, with its vibrations, and its single points in four functionals and with spin–orbit coupling, and its ions at that structure, its Hartree–Fock orbitals and its dipole in small fields, in PySCF (18 atoms): 885 s on 16 vCPUs (AMD EPYC).", "search over the ions' shapes, conformers and spins, with the learned potential OrbMol-v2, 4 runs (4 to 18 atoms): 16 to 119 s each on 4 vCPUs (AMD EPYC).", "ωB97X-D3(BJ) relaxations of a cation, with its vibrations, and its single points in four functionals and with spin–orbit coupling, in PySCF (18 atoms): 1,607 s on 16 vCPUs (AMD EPYC).", "ωB97X-D3(BJ) relaxations of an anion, with its vibrations, and its single points in four functionals and with spin–orbit coupling, in PySCF (18 atoms): 2,292 s on 16 vCPUs (AMD EPYC).", "search over shapes, conformers and spins, with the learned potential OrbMol-v2 (17 atoms): 40 s on 4 vCPUs (AMD EPYC).", "ωB97X-D3(BJ) relaxations of a neutral species, with its vibrations, and its single points in four functionals and with spin–orbit coupling, and its ions at that structure, its Hartree–Fock orbitals and its dipole in small fields, in PySCF (17 atoms): 2,333 s on 8 vCPUs (AMD EPYC).", "ωB97X-D3(BJ) relaxations of a cation, with its vibrations, and its single points in four functionals and with spin–orbit coupling, in PySCF (17 atoms): 1,298 s on 8 vCPUs (AMD EPYC).", "ωB97X-D3(BJ) relaxations of an anion, with its vibrations, and its single points in four functionals and with spin–orbit coupling, in PySCF (17 atoms): 2,809 s on 8 vCPUs (AMD EPYC).", "ωB97X-D3(BJ) relaxations of a neutral species, with its vibrations, and its single points in four functionals and with spin–orbit coupling, and its ions at that structure, its Hartree–Fock orbitals and its dipole in small fields, in PySCF, 3 runs (1 to 14 atoms): 20 to 1,105 s each on 4 vCPUs (AMD EPYC).", "ωB97X-D3(BJ) relaxations of a cation, with its vibrations, and its single points in four functionals and with spin–orbit coupling, in PySCF, 3 runs (1 to 14 atoms): 14 to 470 s each on 4 vCPUs (AMD EPYC).", "ωB97X-D3(BJ) relaxations of an anion, with its vibrations, and its single points in four functionals and with spin–orbit coupling, in PySCF, 3 runs (1 to 14 atoms): 13 to 726 s each on 4 vCPUs (AMD EPYC)."]}